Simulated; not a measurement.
{"formula": "ZnMn2O4", "space_group": "I4_1/amd", "property": "relaxed structure and ground state", "method": {"name": "PBE+U (U = 3.9 eV on Mn)", "program": "dft", "in_general": "The crystal is relaxed with density functional theory in a plane-wave PAW code, using PBE+U, with spin. That is PBE, a GGA functional, with Dudarev's U of 2.4 eV on V, 2.8 eV on Cr, 3.9 eV on Mn, 3.5 eV on Fe, 3.32 eV on Co, 6.2 eV on Ni, 4.38 eV on Mo and 6.2 eV on W. DFT starts from a learned potential's guess (PET-MAD or PET-OMat) where that lies near the starting structure, and from the starting structure too where the guess goes far. A few collinear magnetic orders are tried wherever a moment survives, and the relaxation keeps the starting symmetry unless such an order, or an order of the orbitals, lowers it. All this is at 0 K, for perfectly ordered crystals, without zero-point energy, spin–orbit coupling or long-range dispersion forces. Each U acts on the metal's d orbitals, made orthogonal to its neighbours' orbitals. The values are those that Wang et al. use (2021, Sci. Rep. 11, 15496), but we refitted V's, Cr's and Fe's to measured enthalpies, since theirs act on other orbitals and are too strong on these. With a U the d electrons can settle in several states, so the DFT code searches for the lowest within the cell. Where its orbitals have less symmetry than the crystal, the atoms are free to follow.", "caveats": ["The reference energies of O₂, F₂, Cl₂ and each metal with a U, and most values of U, were fitted to measured formation enthalpies, which may have included this crystal's."]}, "caution": "Some of these results are doubtful; see the notes after them.", "values": {"volume_Å3_per_atom": 11.32, "density_g_per_cm3": 5.01, "formation_energy_eV_per_atom": -1.904, "band_gap_eV": 1.32, "least_direct_gap_eV": 1.42, "magnetic_order": "antiferromagnetic", "net_spin_moment_μB_per_formula_unit": 0.0, "largest_atomic_spin_moment_μB": 3.38}, "structure": {"origin_choice": 2, "cell": {"a": 5.789, "c": 9.458}, "sites": [["Zn", "4a", 0, 0.75, 0.125], ["Mn", "8d", 0, 0, 0.5], ["O", "16h", 0, 0.0238, 0.2543]], "relaxed_in": "PBE+U (U = 3.9 eV on Mn)", "starting_structure": "a measured one from the Crystallography Open Database", "before_relaxation": {"space_group": "I4_1/amd", "origin_choice": 2, "cell": {"a": 5.722, "c": 9.236}, "sites": [["Zn", "4a", 0, 0.75, 0.125], ["Mn", "8d", 0, 0, 0.5], ["O", "16h", 0, 0.023, 0.261]]}}, "measured": ["Measured at an unlisted temperature: a = 5.722 Å and c = 9.236 Å (Annales de Chimie, page 301, 1972; COD 9012842). The relaxed volume is 4.8% larger. In the measured cell, the relaxed fractional coordinates put every atom within 0.07 Å of its measured place."], "notes_on_the_results": {"notes": ["Relaxed ZnMn₂O₄: space group I4_1/amd, 14 atoms in the primitive cell, 11.32 Å³ per atom, 5.01 g/cm³", "Neighbours: Zn has 4 O at 2.00 Å [ZnO₄ tetrahedron, angles 105 to 112°]. Mn has 6 O (4 at 1.95 and 2 at 2.33 Å) [MnO₆ octahedron, uneven bonds, angles 84 to 96°]. O has 3 Mn (2 at 1.95 and 1 at 2.33 Å) and 1 Zn at 2.00 Å. The shortest Mn–Mn distance is 2.89 Å, Zn–Mn 3.45 Å and Zn–Zn 3.74 Å.", "Formation energy: −1.904 eV per atom, from hcp Zn (space group P6_3/mmc), Mn's fitted energy and O₂'s fitted energy.", "Magnetism: antiferromagnetic, with no net moment. Spins are opposed in all of the Mn–Mn pairs at 2.89 Å and in half at 3.13 Å. The spins form alternating (110) layers, 2.0 Å apart. The moments within atomic spheres, whose radii are about 0.4 of each atom's shortest bond and so grow with it, are Mn ±3.38, O ±0.04 μB.", "This is the lowest state found from eight collinear starts. On the structure relaxed from parallel spins, rougher runs with fewer k-points give the states these energies in meV per Mn, by the share of Mn–Mn pairs that are opposed: this order (all at 2.90 Å, half at 3.13 Å and all at 5.55 Å), −34; all at 2.90 Å, half at 3.13 Å and none at 5.55 Å, −30; half at 2.90 Å, 3/4 at 3.13 Å and half at 5.55 Å, −23; half at 2.90 Å, half at 3.13 Å and half at 5.55 Å, −19.3; parallel, 0. With each relaxed and with the full k-points, this state lies 35 meV per Mn below parallel spins. The list leaves out further states, from −17.7 up.", "This order strains the crystal by up to 0.4%, which is averaged out in the structure above.", "Occupations of the d shells' natural orbitals, out of 1 for each spin, with U = 3.9 eV on Mn: Mn, majority 1.00 × 3, 0.98, 0.50 and minority 0.26, 0.13, 0.08, 0.06 × 2.", "These electrons may settle in several states, and this is the lowest that a search found in this cell.", "Band gap (PBE+U): 1.32 eV, indirect, from a point near k = (0.34, 0.29, 0.43) to a point near k = (0.48, 0.48, 0.53). At their nearest, the two edges' k-points lie 0.26 Å⁻¹ apart. The least direct gap is 1.42 eV, at a point near k = (0.49, 0.49, 0.5). Here k is in the reciprocal axes of the conventional cell."]}, "run_times": {"this_calculation": ["PBE+U single point, 16 runs (spin-polarised): from 7 s (14 atoms, 75 k-points, light settings) to 23 s (14 atoms, 256 k-points) on 4 vCPUs, summing to 3.5 min.", "PBE+U single point (14 atoms, 245 k-points, spin-polarised): 9 s on 16 vCPUs (AMD EPYC).", "PBE+U search for the lowest filling of the orbitals, 2 runs (14 atoms, 16 k-points, spin-polarised, light settings): 7 to 15 s each on 4 vCPUs (Intel Xeon).", "PBE+U relaxation (14 atoms, 5×5×5 k-mesh, spin-polarised, 6 steps): 33 s on 4 vCPUs (Intel Xeon).", "PBE+U relaxation (14 atoms, 75 k-points, spin-polarised, 5 steps): 9 s on 16 vCPUs (AMD EPYC).", "PBE+U single point with band energies, 3 runs (14 atoms, 245 k-points, spin-polarised): from 9 s (bands at 68 k-points) to 13 s (bands at 138 k-points) on 16 vCPUs (AMD EPYC), summing to 33 s.", "Together these used 31 vCPU-minutes."]}}